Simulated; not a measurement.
{"formula": "La2MnGa6", "space_group": "Fm-3m", "property": "plasma frequency and Fermi velocity", "method": {"name": "r²SCAN", "program": "The DFT code and BoltzTraP2 26.3.1", "known_error": "In our tests on 28 metals, its plasma frequencies missed the measured ones by 13% in the median and were mostly too high, most of all in the magnets Fe and FeSn, at 1.7 and 2.6 times the measured."}, "notes": ["BoltzTraP2 interpolated the bands from 120 irreducible k-points. The sums over the Fermi surface are at 300 K, without spin–orbit coupling. The plasma frequency is Drude's, unscreened. All electrons are taken to have one mean free path λ, which isn't calculated. Correlations that make electrons heavier are left out.", "These are the figures of the magnetic order that is given, and can change much with that order.", "The remaining notes are on the crystal's structure and ground state.", "r²SCAN can give a metal moments that are too large, or that the real one lacks, and can choose the wrong order."], "structure": {"cell": {"a": 9.03}, "sites": [["La", "8c", 0.25, 0.25, 0.25], ["Mn", "4a", 0, 0, 0], ["Ga", "24e", 0.2877, 0, 0]], "relaxed_in": "r²SCAN", "starting_structure": "a calculated one from the Open Quantum Materials Database"}, "values": {"plasma_frequency_eV": 4.19, "rms_fermi_velocity_1e5_m_per_s": 6.36, "resistivity_times_mean_free_path_1e-16_ohm_m2": 19.2, "spin_polarisation_of_current_percent": -8}, "ground_state": {"method": "r²SCAN", "program": "dft", "energy_above_hull_meV_per_atom": 5, "magnetic_order": "ferromagnetic"}, "notes_on_the_results": {"notes": ["The mean plasma frequency is 2.84 eV for the majority spin and 3.08 eV for the minority spin, which add in squares. In these sums the two spins have 0.19 and 0.15 states per eV and atom, with root-mean-square velocities of 5.82 and 6.96 × 10⁵ m/s. With one relaxation time, the current's spin polarisation is 8%, in favour of the minority spin."]}, "run_times": {"this_property": ["r²SCAN single point with band energies (9 atoms, 8×8×8 k-mesh, bands at 22 k-points, spin-polarised): 25 s on 4 vCPUs (AMD EPYC).", "r²SCAN single point with band energies, 4 runs (9 atoms, 8×8×8 k-mesh, spin-polarised): from 9 s (bands at 56 k-points) to 34 s (bands at 320 k-points) on 16 vCPUs (AMD EPYC), summing to 79 s.", "BoltzTraP2, band interpolation and Boltzmann transport, 3 runs (9 atoms): from 9 s (5 bands, 22 irreducible k-points) to 13 s (6 bands, 120 irreducible k-points) on 4 vCPUs (AMD EPYC), summing to 34 s.", "Together these used 25 vCPU-minutes."]}}